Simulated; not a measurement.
{"step": "Mo(C6H6)2* + O* → Mo(C6H6)* + cyclo[CH(O)CHCHCHCHCH]*", "abbreviations": {"C6H6": "benzene, C6H6"}, "face": "Mo(110)", "about": "Part of a network of reactions for the thermal atomic layer deposition of Mo on itself. The slab was cut from the crystal at rev-vdW-DF2's lattice (a = 3.149 Å), and is 6.7 Å thick, with its lowest 50% of atoms held. In rev-vdW-DF2's tests of this slab with Cl, CO and an adatom, a finer k-mesh than the energies' moved an energy of adsorption by up to 0.03 eV (1.5%), a wider cell (where the site was the same) by 0.02 eV (0.8%), and more held layers by 0.02 eV (0.9%), where the percentages are of those energies' mean size. ", "method": "Plane-wave PAW DFT in our DFT code. rev-vdW-DF2 made the structures and vibrations, from starts that learned potentials proposed, and r²SCAN+rVV10, optB88-vdW and RPBE are single points on those structures. optB88-vdW is close kin to rev-vdW-DF2, so their agreement shows little, and RPBE has no dispersion, so it binds large fragments too weakly. A star marks what is adsorbed. Each fragment is alone in its cell on a clean face, where a film that grows is crowded and rough. Energies are electronic, with no zero-point energy unless they say so. The slab is Mo100, with its lowest 50 atoms held, in a cell of 1.75 nm² by 27.5 Å, with a dipole correction. Its k-mesh is 2×2 shifted for structures and 3×3 for energies, which are extrapolated from a Gaussian smearing of 0.2 eV. Each energy had a search for lower electronic states. rev-vdW-DF2's also tested for a magnet, and the other methods have spin only where it found one. Wavenumbers are with the slab held still, so by the reduced mass the stretch of a bond to one of its atoms is too low, by up to about half where that atom is much the lighter. Reactants and products are each at their lowest found, and apart, from runs that aren't among those timed here. For a metal complex that any cycle doses, a whole silane, H2, O2, O3 and N2O, that is only among the forms in which it lands from the gas. Atoms count as bonded within 1.22 times the sum of their covalent radii plus 0.1 Å, and hollows of different stacking aren't told apart.", "search": "The learned potential PET-MAD began 64 scans, and refined the lowest. Another learned potential climbed from 32 copies of the lowest tops. DFT tried 4 of the lowest paths, and a lower one may exist. Moves between sites and conformers are taken to be faster than the step. One calculator jumped between all these structures, which is the likely cause of any warning on its trajectory's energy.", "known_errors": ["Against 15 barriers of small molecules on Ru, Rh, Ir and NiAl, derived from measurements (three are those of functionals that match molecular beams, one of them RPBE), the mean absolute error was 0.41 eV (46% of the mean size) in rev-vdW-DF2, 0.50 (55%) in r²SCAN+rVV10, 0.35 (39%) in optB88-vdW and 0.16 (18%) in RPBE. On average rev-vdW-DF2 put the 7 from the gas 0.56 eV (77%) too low, the 5 splittings on the surface 0.29 eV (31%) too low and the 3 recombinations 0.28 eV (22%) too high. In rev-vdW-DF2, 29 differences between them of over 0.2 eV (0.87 on average) were 58% off, and 86% had the right sign. So rev-vdW-DF2 missed our pass mark (0.2 eV and 25%, with differences under 50% off and 85% right in sign). RPBE met it. Trends between faces are barely tested. No measured case had a halogen, a precursor or a large ligand, or was on Mo or a silicide.", "In all 26 whole reactions that were checked against tabulated enthalpies (of metal halides, carbonyls and RuO₄), all four methods put the way from the gaseous precursor to the film too far uphill, by a mean 1.6 to 1.9 eV a molecule (47% to 57% of the mean size). Their spread doesn't show this error, and how it's shared among the steps is unknown.", "A random 162 steps were searched again on PET-MAD alone, about three times as hard and from another seed. In rev-vdW-DF2 its top was over 0.1 eV lower (about 14% of a typical barrier) in 24, and that much higher in 11. Only 10 of the lower ones were converged saddles that lead to the products, and those were at most 0.5 eV lower.", "As a test of the program alone, VASP made r²SCAN+rVV10 single points on the same structures for 1099 steps of smaller fragments without spin. Its barriers differed from our DFT code's by a mean 0.004 eV (0.6% of their mean size), and by at most 0.03."], "outcome": "On the lowest proposed path DFT couldn't converge this step's saddle, so the barrier is only an estimate, which may be too high or too low. The top is no stationary point: DFT relaxed it with its reacting coordinates held where PET-MAD's path was highest, and with springs on any other bond within the adsorbate that was about to part. Its distances from the slab were held too, as a first relaxation slid away from that point or was otherwise unsound. ", "reaction_energy_eV": {"rev-vdW-DF2": -1.53, "r²SCAN+rVV10": -1.69, "optB88-vdW": -1.39, "RPBE": -0.52, "range": "1.17 eV, 91% of their mean size (0.30 eV without RPBE)", "signs": "agree"}, "in_rev-vdW-DF2": {"apart": {"Mo(C6H6)2*": "C to 3 Mo; C to 1 Mo (×5)", "O*": "O to 3 Mo", "Mo(C6H6)*": "Mo to 4 Mo; C to 1 Mo (×3); C to 3 Mo; C to 2 Mo (×2)", "cyclo[CH(O)CHCHCHCHCH]*": "O to 2 Mo; C to 2 Mo (×3); C to 1 Mo (×2)"}, "at_the_top": {"bonds_to_the_slab_Å": {"C2–Mo(s)": [2.23], "C4–Mo(s)": [2.58], "C6–Mo(s)": [2.23], "C8–Mo(s)": [2.37, 2.54, 2.69], "C10–Mo(s)": [2.23], "C12–Mo(s)": [2.37, 2.46], "O26–Mo(s)": [1.98, 2.04, 2.12]}, "own_bonds_Å": {"C2–C4": 1.44, "C4–C6": 1.43, "C6–C8": 1.49, "Mo1–C10": 2.16, "C8–C10": 1.49, "Mo1–C12": 2.55, "C2–C12": 1.5, "C10–C12": 1.52, "Mo1–C14": 2.2, "Mo1–C16": 2.19, "C14–C16": 1.43, "Mo1–C18": 2.17, "C16–C18": 1.43, "Mo1–C20": 2.17, "C18–C20": 1.43, "Mo1–C22": 2.16, "C20–C22": 1.44, "Mo1–C24": 2.19, "C14–C24": 1.43, "C22–C24": 1.44}, "bader_charge_e": -1.87, "bader_charges_e": {"Mo1": 1.13, "C2": -0.19, "C4": -0.13, "C6": -0.2, "C8": -0.29, "C10": -0.41, "C12": -0.37, "C14": -0.14, "C16": -0.14, "C18": -0.14, "C20": -0.14, "C22": -0.15, "C24": -0.15, "O26": -1.08}, "work_function_eV": {"clean": 4.84, "with_it": 4.03}, "d_band_centre_of_the_bonded_atoms_when_clean_eV": -0.2, "largest_move_of_a_slab_atom_Å": 0.17, "wavenumbers_cm-1": "6i 25 38 53 80 89 133 139 217 250 314 322 368 383 388 409 412 440 444 464 508 523 533 551 566 586 609 616 624 679 727 750 778 783 790 801 828 830 834 855 864 881 912 950 971 973 975 988 990 1028 1091 1103 1109 1110 1177 1196 1227 1290 1297 1334 1385 1389 1393 1399 1437 1446 2694 2716 2763 3043 3067 3075 3088 3089 3090 3097 3102 3107"}}, "notes": ["Mo(C6H6)2* is taken as it lands from the gas, with no full bond from its Mo to the slab. A form with one may be much lower, and may be the one in which it lands on another face.", "Whatever has over nine atoms other than H is in a wider cell than the rest. Each energy is taken against its own cell's clean slab."], "notes_on_the_results": {"doubts": ["Mo(C6H6)* has a ring that lies on the slab, and holds its Mo by only one carbon, so it's well on the way to splitting."]}, "run_times": ["a search for a fragment's poses with the learned potential PET-MAD (125 atoms): 539 s on 16 vCPUs (AMD EPYC).", "a search for a step's saddles with the learned potential PET-MAD (126 atoms): 5,484 s on 16 vCPUs (AMD EPYC).", "rev-vdW-DF2 search for a saddle and its ends in our DFT code, with the learned potential PET-MAD choosing the steps (126 atoms): 4,531 s on 16 vCPUs (AMD EPYC).", "rev-vdW-DF2 relaxation of a slab in our DFT code (100 atoms): 112 s on 16 vCPUs (AMD EPYC).", "rev-vdW-DF2 single point on a slab in our DFT code, with a search for lower electronic states, 2 runs (100 atoms): 46 to 698 s each on 16 vCPUs (AMD EPYC).", "r²SCAN+rVV10 single point on a slab in our DFT code, with a search for lower electronic states, 2 runs (100 to 126 atoms): 342 to 560 s each on 16 vCPUs (AMD EPYC).", "optB88-vdW single point on a slab in our DFT code, with a search for lower electronic states, 2 runs (100 to 126 atoms): 82 to 163 s each on 16 vCPUs (AMD EPYC).", "RPBE single point on a slab in our DFT code, with a search for lower electronic states, 2 runs (100 to 126 atoms): 78 to 158 s each on 16 vCPUs (AMD EPYC).", "searches for saddles and their ends with a learned potential, and not DFT (126 atoms): 39 s on one shared H100.", "rev-vdW-DF2 relaxation of a held top in our DFT code, with the learned potential PET-MAD choosing the steps (126 atoms): 336 s on 16 vCPUs (AMD EPYC).", "a run of our DFT code that needed more memory (126 atoms): 476 s on 16 vCPUs (AMD EPYC).", "rev-vdW-DF2 single point on a slab in our DFT code, with a search for lower electronic states (126 atoms): 275 s on 32 vCPUs (AMD EPYC).", "rev-vdW-DF2 force constants of an adsorbate by finite differences in our DFT code, 5 runs (126 atoms): 1,697 to 2,524 s each on 16 vCPUs (AMD EPYC)."]}